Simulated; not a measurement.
{"formula": "Ca2P2O7", "space_group": "P2_1/c", "property": "effective masses", "method": {"name": "r²SCAN without spin–orbit coupling or phonons, as the bare bands' conductivity masses, averaged over each edge's carriers at 300 K", "program": "The DFT code and BoltzTraP2 26.3.1", "known_error": "We have no test on bands as narrow as its holes', whose masses depend strongly on the functional, and whose real carriers often hop as small polarons, while in our tests the electrons' masses of 12 semiconductors were 8% off HSE06's."}, "notes": ["A carrier's mass is the harmonic mean over directions.", "The distance to the next band is the least at one k-point, among the states within 0.1 eV of the edge.", "Coordinates of k are in the reciprocal axes of the conventional cell.", "The remaining notes are on the crystal's structure and ground state.", "A real form can lie above another if it is made at high pressure or temperature. DFT can also misrank two forms, as r²SCAN puts rutile above anatase, and hcp Co above bcc.", "The gap in r²SCAN is typically 20 to 30% too narrow, by our tests."], "caution": "The crystal's structure or ground state is in some doubt; see the notes after the results.", "values": {"electron_mass_mₑ": 0.53, "electron_masses_by_direction_mₑ": {"at 24° from the normal to the ab plane": 0.54, "across that direction": 0.52}, "electron_density_of_states_mass_mₑ": 0.52, "effective_density_of_conduction_states_at_300_K_per_cm3": 9.5e+18, "conduction_bottom_at": "Γ", "distance_to_the_next_conduction_band_eV": 0.68, "hole_mass_mₑ": 12, "hole_masses_by_direction_mₑ": {"along b": 6.2, "at 6° from a": 13, "at 6° from the normal to the ab plane": 41}, "hole_density_of_states_mass_mₑ": 13, "effective_density_of_valence_states_at_300_K_per_cm3": 1.2e+21, "valence_top_at": "near k = (0.14, 0, −0.34)", "distance_to_the_next_valence_band_eV": 0.0}, "structure": {"cell": {"a": 5.332, "b": 8.487, "c": 13.751, "beta": 112.95}, "sites": [["Ca", "4e", 0.0204, 0.1859, 0.2643], ["Ca", "4e", 0.3514, 0.1123, 0.5904], ["P", "4e", 0.2996, 0.7353, 0.027], ["P", "4e", 0.4062, 0.5119, 0.6807], ["O", "4e", 0.0746, 0.6579, 0.0522], ["O", "4e", 0.2471, 0.7411, 0.911], ["O", "4e", 0.2503, 0.5994, 0.7358], ["O", "4e", 0.2874, 0.0313, 0.7571], ["O", "4e", 0.3104, 0.1567, 0.163], ["O", "4e", 0.3336, 0.5855, 0.5653], ["O", "4e", 0.432, 0.1456, 0.4153]], "relaxed_in": "r²SCAN", "starting_structure": "a calculated one from the Materials Project"}, "ground_state": {"method": "r²SCAN", "program": "dft", "energy_above_hull_meV_per_atom": 6, "magnetic_order": "none"}, "notes_on_the_results": {"notes": ["The valence band comes within 0.02 eV of its top at Γ too.", "The remaining notes are on the crystal's structure and ground state.", "The crystal lies 6 meV per atom above another structure of this formula, in space group P4_1."]}, "run_times": {"this_property": ["r²SCAN single point with band energies, 7 runs (44 atoms, 24 k-points): from 10 s (bands at 1 k-point) to 73 s (bands at 171 k-points) on 16 vCPUs (AMD EPYC), summing to 5.0 min.", "BoltzTraP2, band interpolation and Boltzmann transport (44 atoms, 13 bands, 390 irreducible k-points): 14 s on 4 vCPUs (Intel Xeon).", "Together these used 82 vCPU-minutes."]}}